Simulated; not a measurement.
{"material": "amorphous Si₄₉H₂₉N₂₂ at 2.211 g/cm³", "family": "covalent amorphous films", "design": {"base": "Si", "second": "N", "second_percent": 22, "third": "H", "third_percent": 29, "fourth": null, "fourth_percent": 0, "packing": 92}, "nominal_atomic_percent": {"H": 29.0, "N": 22.0, "Si": 49.0}, "method": "One cell of this glass, which learned potentials quenched from the melt and DFT then relaxed. One cell's values scatter about the glass's. Springs hindered gas molecules from forming while it was hot, and where there is Si they also hinder any O from bonding to C or H. The density is an input. So fast a quench leaves far more dangling bonds than a real film has, and the composition may really crystallise or unmix. VASP then calculated the cells in r²SCAN+rVV10 at one k-point, without spin. A cell counts as relaxed if no force is over 0.15 eV/Å. A learned potential proposes how the ions follow a strain or a field, and directions in which it slides are pinned. That can leave one cell's modulus a fifth too high. The moduli are Voigt's averages, an upper bound. Neighbours are counted within 0.4 Å of the sum of their covalent radii but not across four-membered rings, and their means are over the atoms other than hydrogen. The mean bond length averages each kind of bond's median, and leaves out bonds to hydrogen. The formation energy is from the elements' crystals and molecules, whose runs had their own cutoff and k-meshes, with no correction. The electrons' responses are plain r²SCAN's. The spectrum is of independent electrons on a finer mesh, with the empty bands raised by HSE06's shift. The index is at 633 nm, from ε∞ in a finite field, with that spectrum's dispersion. A defect's absorption can pull a cell's index below √ε∞.", "check_against_measurements": {"summary": "Against measurements on deposited films, at their measured densities, this method's mean error, and its root-mean-square error in a change, were: Young's modulus 15% high and 31% (9 cases, and 4 with no value); index 31% high and 76% (10 cases, and 7 with no value); dielectric constant κ 4% low and 23% (13 cases, and 1 with no value). Over amorphous materials of all sorts, they were 1% high and 2% for 50 bond lengths, and 1% high and 13% for 53 coordination numbers. The index did no better than predicting no change. No formation energy or thermal conductivity was compared.", "properties": {"Young's modulus": {"bar": "missed, with an error in a change of 31%, against a bar of 22% and 143% for predicting no change", "least_change_taken_as_resolved": "37%"}, "dielectric constant κ": {"bar": "missed, with an error in a change of 23%, against a bar of 15% and 40% for predicting no change", "least_change_taken_as_resolved": "27%"}, "mean bond length": {"bar": "missed, with an error in a change of 2.7% among films, against a bar of 2% and 22% for predicting no change", "least_change_taken_as_resolved": "4%"}, "mean coordination number": {"bar": "missed, with an error in a change of 13% (15% among films), against a bar of 10% and 69% for predicting no change", "least_change_taken_as_resolved": "17%"}}, "failed": {"refractive index": "an error in a change of 76%, against a bar of 3.5% and 18% for predicting no change"}}, "atoms_in_the_cell": {"H": 36, "N": 28, "Si": 61}, "density_g_per_cm3": 2.211, "youngs_modulus_gpa": 94.92, "mean_coordination": 3.685, "mean_bond_length_angstrom": 2.015, "formation_energy_ev_per_atom": -0.325, "pressure_gpa": 1.78, "bulk_modulus_gpa": 62.272, "shear_modulus_gpa": 38.091, "failures": [], "structure_from_the_learned_potential": {"cubic_cell_side_angstrom": 11.717, "positions_angstrom": {"H": [[10.341, 7.277, 3.704], [9.493, 11.388, 0.82], [3.627, 6.154, 10.255], [9.598, 9.686, 3.089], [9.835, 2.126, 5.795], [8.926, 4.051, 6.406], [4.66, 9.853, 9.2], [4.854, 5.158, 11.664], [4.719, 2.197, 9.111], [7.207, 6.942, 2.989], [8.046, 10.469, 10.867], [0.65, 7.29, 2.42], [0.01, 8.937, 7.087], [2.406, 6.054, 1.864], [9.737, 9.329, 11.663], [1.089, 7.396, 7.026], [7.548, 8.139, 0.831], [4.99, 9.233, 0.893], [2.74, 8.008, 0.245], [9.485, 6.81, 1.059], [1.946, 9.695, 7.092], [6.958, 9.578, 8.676], [1.048, 8.741, 4.932], [10.009, 6.722, 6.726], [1.059, 9.199, 2.316], [2.509, 8.075, 9.575], [5.152, 8.519, 2.683], [3.538, 8.214, 2.655], [4.596, 6.703, 7.588], [7.878, 8.759, 3.912], [10.584, 2.651, 3.603], [10.1, 4.665, 4.813], [5.592, 7.387, 11.11], [4.404, 2.734, 5.68], [0.126, 2.029, 7.001], [1.193, 4.912, 0.715]], "N": [[3.198, 7.36, 5.574], [8.759, 3.286, 10.958], [11.098, 3.092, 9.342], [11.068, 5.057, 2.499], [7.546, 7.256, 7.632], [1.416, 4.993, 9.664], [7.28, 5.587, 0.292], [7.158, 1.537, 9.261], [5.907, 8.203, 5.509], [10.496, 8.844, 11.194], [7.192, 5.611, 5.298], [6.267, 10.722, 4.241], [4.38, 8.142, 3.214], [8.07, 9.777, 6.292], [5.077, 6.009, 7.001], [3.932, 4.155, 8.666], [0.93, 3.33, 4.837], [9.221, 5.109, 8.733], [9.542, 9.123, 8.487], [0.734, 6.179, 4.79], [11.682, 4.794, 7.208], [6.519, 3.635, 7.305], [8.478, 7.283, 10.253], [6.363, 5.47, 9.427], [10.828, 5.18, 11.208], [11.147, 6.966, 9.124], [2.585, 4.769, 6.387], [3.783, 10.064, 5.299]], "Si": [[5.579, 1.36, 9.955], [4.832, 2.746, 4.246], [0.949, 4.792, 5.768], [4.343, 11.055, 10.013], [1.744, 8.032, 10.853], [1.667, 3.049, 3.232], [10.44, 1.509, 8.944], [0.363, 6.169, 10.375], [11.543, 6.491, 3.335], [9.932, 4.189, 10.076], [4.651, 4.991, 3.66], [7.578, 3.87, 0.393], [9.423, 10.896, 6.035], [2.301, 0.496, 9.553], [9.192, 1.356, 6.891], [1.483, 7.514, 5.62], [5.286, 0.426, 7.082], [3.508, 3.44, 0.266], [0.698, 3.882, 8.536], [4.749, 10.661, 0.574], [2.756, 3.46, 7.554], [0.237, 9.8, 11.117], [6.979, 1.934, 7.586], [9.947, 8.064, 9.771], [3.79, 5.739, 5.684], [1.079, 1.933, 5.861], [10.525, 5.92, 7.832], [8.269, 11.664, 0.014], [8.56, 1.674, 10.26], [4.287, 8.478, 4.884], [2.898, 11.677, 1.466], [7.109, 2.337, 4.285], [7.958, 3.763, 2.675], [10.059, 4.026, 3.476], [4.846, 11.4, 4.976], [7.307, 0.165, 3.431], [0.91, 10.454, 1.533], [1.198, 0.152, 4.52], [10.84, 9.958, 7.653], [5.489, 4.667, 8.184], [8.283, 6.987, 0.251], [5.904, 5.945, 11.038], [0.282, 2.206, 1.433], [3.064, 1.08, 7.365], [11.403, 0.286, 2.705], [2.094, 1.598, 0.003], [3.078, 4.783, 10.068], [5.665, 2.461, 0.301], [7.898, 6.215, 9.007], [2.428, 10.731, 6.148], [7.974, 8.964, 7.811], [6.398, 0.435, 1.286], [6.867, 5.611, 3.548], [9.511, 11.06, 3.659], [11.514, 4.469, 0.928], [6.543, 6.824, 6.311], [0.142, 11.332, 9.3], [2.961, 4.716, 2.182], [7.535, 4.02, 5.942], [3.219, 1.093, 3.52], [7.065, 9.374, 4.966]]}}, "structure_relaxed_by_dft": {"cubic_cell_side_angstrom": 11.717, "positions_angstrom": {"H": [[10.296, 7.194, 3.802], [9.487, 11.406, 0.824], [3.445, 6.271, 10.603], [9.632, 9.7, 3.024], [9.77, 2.159, 5.773], [8.894, 4.005, 6.463], [4.692, 9.843, 9.22], [4.889, 5.084, 11.521], [4.647, 2.247, 9.15], [7.231, 6.925, 2.986], [8.02, 10.471, 10.881], [0.545, 7.285, 2.402], [11.71, 8.916, 7.031], [2.362, 6.039, 1.889], [9.738, 9.351, 11.701], [1.066, 7.379, 6.958], [7.556, 8.183, 0.83], [5.056, 9.253, 0.867], [2.702, 8.067, 0.261], [9.517, 6.851, 1.068], [1.931, 9.244, 6.81], [6.947, 9.614, 8.656], [0.976, 8.652, 4.777], [10.05, 6.75, 6.696], [1.067, 9.176, 2.282], [2.508, 8.105, 9.575], [5.195, 8.487, 2.607], [3.566, 8.227, 2.583], [4.624, 6.75, 7.581], [7.921, 8.772, 3.855], [10.598, 2.589, 3.627], [10.068, 4.599, 4.853], [5.583, 7.411, 11.159], [4.306, 2.694, 5.663], [0.071, 1.896, 6.981], [1.196, 4.794, 0.757]], "N": [[3.207, 7.329, 5.492], [8.74, 3.302, 10.938], [11.098, 3.107, 9.332], [11.029, 5.016, 2.52], [7.578, 7.282, 7.617], [1.406, 5.026, 9.739], [7.301, 5.615, 0.298], [7.111, 1.57, 9.27], [5.941, 8.168, 5.442], [10.498, 8.908, 11.189], [7.21, 5.597, 5.305], [6.282, 10.714, 4.23], [4.411, 8.13, 3.137], [8.086, 9.751, 6.257], [5.1, 6.041, 7.004], [3.958, 4.383, 8.83], [0.973, 3.267, 4.894], [9.257, 5.149, 8.735], [9.547, 9.163, 8.473], [0.771, 6.109, 4.756], [0.004, 4.814, 7.239], [6.466, 3.645, 7.332], [8.499, 7.322, 10.261], [6.426, 5.538, 9.431], [10.825, 5.187, 11.233], [11.148, 7.005, 9.134], [2.604, 4.801, 6.434], [3.808, 9.984, 5.274]], "Si": [[5.527, 1.399, 9.97], [4.771, 2.737, 4.242], [0.98, 4.761, 5.786], [4.34, 11.073, 9.977], [1.727, 8.089, 10.849], [1.657, 2.994, 3.278], [10.416, 1.538, 8.899], [0.338, 6.214, 10.402], [11.509, 6.452, 3.36], [9.935, 4.204, 10.078], [4.669, 4.981, 3.677], [7.593, 3.891, 0.405], [9.407, 10.907, 6.0], [2.319, 0.543, 9.438], [9.138, 1.369, 6.862], [1.488, 7.503, 5.555], [5.196, 0.412, 7.073], [3.482, 3.43, 0.34], [0.74, 3.906, 8.573], [4.741, 10.665, 0.541], [2.888, 3.575, 7.677], [0.234, 9.88, 11.09], [6.902, 1.914, 7.576], [9.956, 8.123, 9.771], [3.804, 5.734, 5.692], [1.127, 1.83, 5.918], [10.562, 5.952, 7.82], [8.266, 11.678, 0.007], [8.54, 1.686, 10.236], [4.316, 8.43, 4.815], [2.9, 11.67, 1.465], [7.055, 2.337, 4.28], [7.964, 3.751, 2.686], [10.063, 3.962, 3.513], [4.833, 11.336, 4.982], [7.311, 0.171, 3.428], [0.914, 10.455, 1.532], [1.271, 0.054, 4.565], [10.852, 9.964, 7.593], [5.509, 4.733, 8.239], [8.304, 7.027, 0.262], [5.935, 5.979, 11.032], [0.306, 2.175, 1.435], [3.079, 1.317, 7.285], [11.457, 0.288, 2.762], [2.096, 1.57, 11.684], [3.056, 4.888, 10.23], [5.652, 2.492, 0.324], [7.941, 6.262, 9.004], [2.467, 10.536, 6.266], [7.975, 8.995, 7.798], [6.383, 0.457, 1.287], [6.883, 5.606, 3.557], [9.525, 11.062, 3.625], [11.486, 4.426, 0.951], [6.569, 6.831, 6.302], [0.156, 11.363, 9.232], [2.924, 4.71, 2.252], [7.512, 4.013, 5.974], [3.243, 1.019, 3.54], [7.093, 9.356, 4.92]]}}, "run_times": ["melt and quenches on learned NEPs in LAMMPS, and an anneal on PET-MAD-S 1.6, 6 runs (125 to 126 atoms): 3,873 to 4,157 s each on 4 vCPUs (Intel Xeon).", "r²SCAN+rVV10 relaxation in VASP, 6 runs (125 to 126 atoms): 758 to 1,359 s each on 16 vCPUs (AMD EPYC, Intel Xeon).", "r²SCAN response to a field in VASP, 3 runs (125 to 126 atoms): 730 to 3,252 s each on 16 vCPUs (AMD EPYC, Intel Xeon).", "r²SCAN+rVV10 force constants in VASP, 3 runs (125 to 126 atoms): 452 to 647 s each on 16 vCPUs (Intel Xeon).", "r²SCAN+rVV10 elastic constants in VASP, 6 runs (125 to 126 atoms): 1,234 to 1,923 s each on 16 vCPUs (AMD EPYC, Intel Xeon).", "HSE06 levels in VASP, 4 runs (125 to 126 atoms): 76 to 172 s each on 16 vCPUs (AMD EPYC).", "r²SCAN optical spectrum in VASP, 4 runs (125 to 126 atoms): 490 to 770 s each on 16 vCPUs (AMD EPYC).", "r²SCAN response to a field in VASP, with no result: 8,712 s on 16 vCPUs (AMD EPYC)."]}